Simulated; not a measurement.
{"series": "The residual resistivity of Al3Sc (L12) with Cu on sites of Al", "what_changes": "their number", "about": "These values are gathered from the members' own records, and the series may have further members that aren't given here. A pair of members is compared in the methods that have both. The methods disagree on it if two put it in opposite orders, each by more than any stated margin, and it's otherwise too close to tell if one is within that margin. Signs are counted likewise. A percentage is null where the mean size is within the margin. Agreement between methods doesn't show that they're right.", "quantities": [{"quantity": "the residual resistivity, in µΩ·cm", "methods_and_checks": ["The Kubo–Greenwood formula on plane-wave DFT in VASP, with our own extrapolation from an added scattering rate η to none, in three random supercells of about 200 sites, with their atoms at rest after relaxations by a learned potential and then PBEsol. The cells' scatter leaves a value unsure by several per cent or more, in all the methods alike, so close members' order is unsure. We didn't calculate whether a crystal would hold so much disorder. We compared about 680 of our results with about 3 defects for each 100 sites, in PBEsol, with the dilute limit by another method and program, which they needn't match exactly. In hosts with ample carriers, about 530 defects with no spin gave a median of 0.99 times that limit, with four fifths between 0.78 and 1.22 times, and all between 0.3 and 2.5. Another 70 weak scatterers, whose limit is under 5 µΩ·cm, gave 0.8 to 2.3 times, and 34 that were run with spin 0.2 to 1.9. In semimetals and other hosts with few carriers, 46 gave 0.1 to 3.3 times. That leaves out the cases that we call unresolved and ten whose guests lay in another place, and no larger amount was compared. The functionals share these errors, so their spread is no bound on them. This method narrowly passed its lab check on crystals. r²SCAN (or PBEsol, for three with moments) was off by a factor of 1.32 on average, where our limit for passing is 1.35, against the measured residual resistivities of 21 crystals with 2 to 26% of vacancies or solutes. It gave 0.6 to 1.3 times the measured value, but 3.5 times for one nitride whose perfect crystal is unstable. It put in the right order all ten pairs that differ only in amount, and whose measured values differ by over 20%. None had interstitials or exchanged atoms, and none was of NiAl, TiN, Ru, Mo, Rh or Ir."], "members": [{"member": "2.9 for each 100 of all its sites, which is 4% of its Al sites", "r²SCAN": 10.1, "PBEsol": 9.9, "LDA": 9.9}, {"member": "5.8 for each 100 of all its sites, which is 8% of its Al sites", "r²SCAN": 23.6, "PBEsol": 23.4, "LDA": 23.2}, {"member": "12.0 for each 100 of all its sites, which is 16% of its Al sites", "r²SCAN": 48.1, "PBEsol": 47.6, "LDA": 47.6}], "agreement": {"margin": 2.0, "all methods": {"on_each_member's_sign": {"agree": 3, "disagree": 0}, "on_each_pair's_order": {"agree": 3, "disagree": 0}}, "PBEsol against r²SCAN": {"on_each_member's_sign": {"agree": 3, "disagree": 0}, "on_each_pair's_order": {"agree": 3, "disagree": 0}, "mean_difference": -0.3, "mean_absolute_difference_as_percent_of_the_mean_size": 1.1, "mean_absolute_difference_in_changes_between_members_as_percent_of_their_mean_size": 0.8}, "LDA against r²SCAN": {"on_each_member's_sign": {"agree": 3, "disagree": 0}, "on_each_pair's_order": {"agree": 3, "disagree": 0}, "mean_difference": -0.367, "mean_absolute_difference_as_percent_of_the_mean_size": 1.3, "mean_absolute_difference_in_changes_between_members_as_percent_of_their_mean_size": 0.8}}}]}